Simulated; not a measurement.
{"formula": "MgZrRh", "space_group": "Pnma", "property": "Bader charges", "method": {"name": "r²SCAN, with Bader's analysis of the density", "program": "our DFT code", "known_error": "In our tests on over 100 crystals, our DFT code's and VASP's mean charges of an element differed by 0.01 e in the median, and by about 0.3 e at most, in perchlorates, where our DFT code's match a calculation with all the electrons."}, "notes": ["A Bader charge is not an oxidation state: in a salt it's usually smaller, and in an alloy it also counts how the atoms share the space.", "Our own script averages the atoms' charges, and gives any maximum of the density on a bond between two like atoms of a non-metal or metalloid to those atoms.", "Electrons between the atoms, as in an electride, count as an atom's unless the density has a maximum there."], "structure": {"cell": {"a": 6.416, "b": 4.322, "c": 8.001}, "sites": [["Mg", "4c", 0.1382, 0.25, 0.0592], ["Zr", "4c", 0.0366, 0.25, 0.6715], ["Rh", "4c", 0.224, 0.25, 0.3829]], "relaxed_in": "r²SCAN", "starting_structure": "a calculated one from the Alexandria database"}, "values": {"mean_charges_e": {"Mg": 1.49, "Zr": 1.38, "Rh": -2.87}, "mean_basin_volumes_Å3": {"Mg": 6.1, "Zr": 16.4, "Rh": 33.0}}, "ground_state": {"method": "r²SCAN", "program": "our DFT code", "energy_above_hull_meV_per_atom": 34, "magnetic_order": "none"}, "notes_on_the_results": {"notes": ["The remaining notes are on the crystal's structure and ground state.", "The crystal lies 34 meV per atom above another structure of this formula, one built by analogy with a form of MgRhGe, in space group Pnma too but with its atoms arranged differently."]}, "run_times": {"this_property": ["Our DFT code, r²SCAN single point with Bader charges (12 atoms, 420 k-points): 14 s on 16 vCPUs (Intel Xeon)."]}}